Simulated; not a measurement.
{"subject": "MgZnO₂ with Zr on 6.25% of the Mg sites (1.3×10²¹ cm⁻³)", "series": ["Dopants on 6.25% of the Mg sites of MgZnO₂ (1.3×10²¹ cm⁻³)", "Zr on Mg in MgZnO₂"], "host": {"name": "MgZnO₂", "space_group": "Pmc2_1", "conventional_vectors_ang": {"a": [-3.265, 0.0, 0.0], "b": [0.0, 5.614, 0.0], "c": [0.0, 0.0, -5.153]}, "about": "Its lattice was relaxed beforehand in our DFT code, with r²SCAN. It's an ordered model of an alloy whose real crystals are usually disordered.", "conduction_edge_at": "Γ", "valence_edge_at": "Γ"}, "cell": {"about": "One neutral dopant in a periodic cell with the undoped lattice, so the dopants form an ordered array, all of them substitutional, with no pairs, clusters or compensating defects. It doesn't show whether so much can be dissolved, or how much of it would be active in a real sample. In particular, one neutral dopant can't form a negative DX centre by taking another's electron.", "formula": "Mg15Zn16O32Zr", "nearest_dopants_apart_ang": 10.0, "vectors_ang": [[6.529, 5.614, 5.153], [-6.529, -5.614, 5.153], [6.529, -5.614, -5.153]]}, "structure": {"method": "r²SCAN in VASP 6.6.1 (our patched build), on a k-mesh of 3×3×3, through Γ, with our own optimiser. PBEsol first relaxed 6 starts with no symmetry in a cell of 64 atoms: the dopant on its site, with its neighbours moved out or in, with a bond broken in either of two ways, and shaken. r²SCAN then relaxed the lowest few there, each with the symmetry that it nearly had, and the best once more with no symmetry and a bond stretched. That search was repeated in a cell of 32 atoms, where free electrons cost more, and its best form, if new, was tried too. A form with less symmetry is taken only if it's lower by about 0.03 eV. In r²SCAN, a dopant whose valence differs from the replaced atom's began with a moment, and unless one is given lost it, or was lower without it. A hybrid's own relaxation, which wasn't run, might trap a carrier that this leaves free.", "known_error": "The search can miss a lower form for a dopant with two or more spare electrons. ", "site": "Mg site, beside 4 O", "point_group": "m", "keeps_the_site's_symmetry": true, "dopant's_move_ang": 0.11, "bonds_ang": ["O 1.983", "O 1.983", "O 1.983", "O 1.994"], "the_replaced_atom's_bonds_ang": ["O 1.957", "O 1.957", "O 1.967", "O 1.973"], "atoms_near_the_dopant_ang": ["Zr 0.000 0.000 0.000", "O 1.681 0.930 0.494", "O 0.000 -1.908 0.541", "O -1.681 0.930 0.494", "O 0.000 -0.075 -1.993", "O 0.000 -0.043 2.927", "Mg 0.000 -1.981 2.558", "Zn 1.698 0.955 2.586", "Zn -1.698 0.955 2.586", "Zn 1.651 2.896 -0.128", "Zn -1.651 2.896 -0.128", "Mg 3.342 0.002 -0.114", "Mg -3.342 0.002 -0.114", "Zn -1.683 0.948 -2.741", "Zn 1.683 0.948 -2.741", "Zn 1.715 -2.882 -0.129", "Zn -1.715 -2.882 -0.129", "Mg 0.000 -1.950 -2.752", "O 3.258 -1.848 0.506", "O -3.258 -1.848 0.506", "O 0.000 3.744 0.518", "O -3.246 -0.034 -2.067", "O 3.246 -0.034 -2.067", "O -1.619 -2.804 -2.095", "O -1.625 2.797 -2.098", "O 1.619 -2.804 -2.095", "O 1.625 2.797 -2.098"]}, "lattice_strain": {"method": "r²SCAN in VASP 6.6.1 (our patched build): the doped cell's stress, less the undoped cell's and corrected for the plane waves' cutoff and the forces left on its atoms, over the host's stiffness. This is the strain that would free the cell, to first order, averaged over the dopant's orientations. It includes the free carriers' own effect. The bands below are at the undoped lattice, and the gap's further change is the undoped host's under this strain, in r²SCAN.", "known_error": "Against measured lattices, for 17 dopants in Si, Ge, diamond, GaAs, GaSb and two oxides, the median error in the strain over the dopants' density was 0.25 Å³, or 9%, with every sign right, which passed our check. In those oxides, Nb's in SrTiO₃ was 1% too large, and Sn's in In₂O₃ 37% too small. It has no layered host.", "mean_linear_strain_percent": 0.724, "by_axis_percent": {"along a": 0.951, "along b": 0.724, "along c": 0.495}, "linear_strain_over_the_dopants'_density_ang3": 5.47, "gap's_further_change_eV": -0.061}, "bands": {"method": "Each method is a self-consistent run in VASP 6.6.1 (our patched build) on the structure above, with a Gaussian smearing of 0.08 eV and no spin–orbit coupling. Our own script unfolds its orbitals by projecting them on the host's Bloch states. A doped cell's band edge is where most of the weight of the host's edge state has gone, so the dopant's own states may lie in the gap beyond it. Where the dopant splits degenerate states, an edge or valley is the mean of those that fold onto one k-point of the cell. Changes are from the same cell with no dopant, and an edge's own shift is against the mean potential at the cores of the host's atoms beyond the dopant's neighbours. A share on an atom is that of the weight within all the atoms' spheres. Carriers count as free where over half of their orbital (or 35%, if that gives a whole number of them) lies on the host's few states nearest the edge, or nearly all on its nearest dozen, and the edge itself holds some. Two filled orbitals that share one such state evenly count as one. The plane waves reach 430 eV, with the PAW files Mg_GW, O_GW, Zn_GW and Zr_sv. The undoped host's Fermi surface for that many carriers comes from fine k-meshes of its primitive cell, in the same method, at 0 K, and gives the rigid bands' values. The unfolded band's shift and slope at one pair of k-points then give the values with the dopant, and those with the same carriers in a uniform background in its place. Those points lie away from the array's Bragg planes, on HSE06's surface for the nearest of 0.5, 1, 2 or 3 carriers in the cell. An ordered array also slows an orbital just by mixing in the host's states that it folds nearby, as a random alloy wouldn't. So the slope is divided by that which the same mixture of up to 14 of the nearest would have in the rigid bands. The Fermi level and the edges keep the array's repulsion between those states, except among nearly level ones, whose mean is taken. The optical mass is ne²/ε₀ωp², with ωp unscreened, so a measured plasma edge lies lower by about √ε∞. It has no enhancement by phonons. None of these functionals has the carriers' dynamical screening, which narrows a real doped crystal's gap, and only the hybrid has part of their exchange. The absorption edge is the lowest vertical transition that the carriers don't block, whether or not it's allowed, with no excitons or band tails. The band that holds no carriers is taken to shift as its edge does. The array folds host states near the conduction edge onto each other, and the dopant's self-consistent potential mixes them. The scattering potential is the root-mean-square matrix element between those that first become nearly level, about 1.26 eV from the edge and 0.74 Å⁻¹ apart, times the cell's volume. Where a second band is nearly level at the same wavevector, the mean includes the element with it too, which may be zero by symmetry. In the Born approximation the rate of scattering between them goes as its square. It isn't a mobility, and says nothing of scattering between other states. It's left out where the dopant mixes them strongly with further levels. Levels are from the doped cell's valence edge, and their ranges are over the k-points that were run. The dopant's own are the states with over a quarter of their weight on it, within the energies that were looked at.", "known_error": "The masses missed our check against measured plasma energies: for 10 pairs of host and dopant, HSE06's median error was 32%, and the meta-GGAs' 19 to 34%. In HSE06, Mo in In₂O₃ got no mass, and counts as a miss. P in Ge was within 1%, Sn in In₂O₃ about 10% too light, C in GaAs 45% too heavy, and Nb in SrTiO₃ 65% too light. Two labs' masses for Al in ZnO themselves differ by a factor of 1.8. The rise of the absorption edge, or of the Fermi level over the valence edge, missed our check: for 10 donors in oxides and GaN, HSE06's was always above the measured one, by a median of 0.24 eV, or 82%, and the meta-GGAs' by 0.23 to 0.29 eV. It had the right order in 39 of the 41 pairs of one lab's samples that differ by over 0.05 eV. The gap's narrowing by carriers missed our check: for Si in β-Ga₂O₃ and Zn in GaAs, HSE06 gave only about 12% of that inferred from measurements, and the meta-GGAs about 5%. In our tests on F in ZnO and Al in Si, a cutoff of 620 eV with finer grids moved the meta-GGAs' change of gap, Fermi level and mass by at most 1%. For Al in 54 atoms of Si, a finer k-mesh moved HSE06's by 3%, 1% and under 1%. The array's shape matters. For 147 dopants in two shapes of cell, scaled to one concentration, r²SCAN's change of gap differed by a median of 0.012 eV (28% of it), and for one in ten by over 0.04 eV, or more than its own size. Between two shapes of cell, for 120 donors and acceptors in r²SCAN, the dopant's effect on the Fermi level differed by a median of 0.006 eV (2% of its depth), and for one in ten by over 0.04 eV (9%). Its effect on the mass differed by under 4% of the mass for nine in ten.", "HSE06, a screened hybrid": {"k_mesh": "2×2×2, shifted off Γ", "spin": "It was run without spin.", "outcome": "Each dopant gives 2 free electrons to the host's conduction band, or 2.6×10²¹ cm⁻³.", "undoped_gap_eV": 3.844, "gap_change_eV": -0.279, "conduction_edge": {"shift_eV": -0.368, "weight_kept_percent": 98, "on_the_dopant_percent": 1.7}, "valence_edge": {"shift_eV": -0.089, "weight_kept_percent": 90, "on_the_dopant_percent": 0.2}, "free_electrons": {"with_the_dopant": {"fermi_level_above_the_conduction_edge_eV": 1.629, "fermi_level_above_the_valence_edge_eV": 5.194, "absorption_edge's_rise_eV": 1.371, "optical_mass_in_electron_masses": 0.56, "unscreened_plasma_energy_eV": 2.55}, "undoped_in_a_uniform_background": {"gap_change_eV": -0.3, "fermi_level_above_the_conduction_edge_eV": 1.69, "absorption_edge's_rise_eV": 1.411, "optical_mass_in_electron_masses": 0.548, "unscreened_plasma_energy_eV": 2.58}, "undoped_with_rigid_bands": {"fermi_level_above_the_conduction_edge_eV": 1.589, "absorption_edge's_rise_eV": 1.609, "optical_mass_in_electron_masses": 0.575, "optical_mass_by_axis": {"along a": 0.566, "along b": 0.584, "along c": 0.574}, "unscreened_plasma_energy_eV": 2.52, "states_at_the_fermi_level_per_eV_cm3": 3.3e+21}}, "band_at_the_fermi_surface": {"slope_over_the_undoped_band's": 1.03, "with_only_the_seven_nearest_put_down_to_the_array": 1.02, "with_the_array's_own_slowing": 0.96, "weight_kept_percent": 90, "on_the_dopant_percent": 2.5, "mostly_in_its_shell": "s", "on_the_replaced_atom_when_undoped_percent": 0.6}, "scattering_potential_for_electrons_eV_ang3": 70.0, "dopant's_own_levels": [{"shell": "d", "lies": "in the conduction band", "mean_eV": 6.26, "range_eV": [6.07, 6.31], "filled_percent": 0, "on_the_dopant_percent": 68}, {"shell": "d", "lies": "in the conduction band", "mean_eV": 7.05, "range_eV": [6.85, 7.51], "filled_percent": 0, "on_the_dopant_percent": 45}], "energies_looked_at_eV": [-1.2, 7.1]}, "r²SCAN, a meta-GGA": {"k_mesh": "3×3×3, through Γ", "spin": "It was run without spin.", "outcome": "Each dopant gives 2 free electrons to the host's conduction band, or 2.6×10²¹ cm⁻³.", "undoped_gap_eV": 2.658, "gap_change_eV": -0.049, "conduction_edge": {"shift_eV": -0.128, "weight_kept_percent": 98, "on_the_dopant_percent": 1.6}, "valence_edge": {"shift_eV": -0.078, "weight_kept_percent": 89, "on_the_dopant_percent": 0.1}, "free_electrons": {"with_the_dopant": {"fermi_level_above_the_conduction_edge_eV": 1.523, "fermi_level_above_the_valence_edge_eV": 4.133, "absorption_edge's_rise_eV": 1.49, "optical_mass_in_electron_masses": 0.615, "unscreened_plasma_energy_eV": 2.44}, "undoped_in_a_uniform_background": {"gap_change_eV": -0.061, "fermi_level_above_the_conduction_edge_eV": 1.576, "absorption_edge's_rise_eV": 1.531, "optical_mass_in_electron_masses": 0.599, "unscreened_plasma_energy_eV": 2.47}, "undoped_with_rigid_bands": {"fermi_level_above_the_conduction_edge_eV": 1.563, "absorption_edge's_rise_eV": 1.579, "optical_mass_in_electron_masses": 0.601, "optical_mass_by_axis": {"along a": 0.591, "along b": 0.612, "along c": 0.599}, "unscreened_plasma_energy_eV": 2.47, "states_at_the_fermi_level_per_eV_cm3": 3.4e+21}, "rigid_bands'_change_with_spin_orbit_coupling": {"fermi_level's_depth_eV": -0.001, "optical_mass_percent": 0}}, "band_at_the_fermi_surface": {"slope_over_the_undoped_band's": 0.98, "with_only_the_seven_nearest_put_down_to_the_array": 0.97, "with_the_array's_own_slowing": 0.94, "weight_kept_percent": 93, "on_the_dopant_percent": 2.4, "mostly_in_its_shell": "s", "on_the_replaced_atom_when_undoped_percent": 0.5}, "scattering_potential_for_electrons_eV_ang3": 44.0, "dopant's_own_levels": [{"shell": "d", "lies": "in the conduction band", "mean_eV": 4.91, "range_eV": [4.81, 5.03], "filled_percent": 0, "on_the_dopant_percent": 74}, {"shell": "d", "lies": "in the conduction band", "mean_eV": 5.81, "range_eV": [5.45, 6.46], "filled_percent": 0, "on_the_dopant_percent": 41}], "energies_looked_at_eV": [-1.2, 6.1]}, "TASK, a meta-GGA made for band gaps": {"k_mesh": "3×3×3, through Γ", "spin": "It was run without spin.", "outcome": "Each dopant gives 2 free electrons to the host's conduction band, or 2.6×10²¹ cm⁻³.", "undoped_gap_eV": 3.779, "gap_change_eV": -0.177, "conduction_edge": {"shift_eV": -0.251, "weight_kept_percent": 98, "on_the_dopant_percent": 1.7}, "valence_edge": {"shift_eV": -0.074, "weight_kept_percent": 89, "on_the_dopant_percent": 0.1}, "free_electrons": {"with_the_dopant": {"fermi_level_above_the_conduction_edge_eV": 1.457, "fermi_level_above_the_valence_edge_eV": 5.059, "absorption_edge's_rise_eV": 1.294, "optical_mass_in_electron_masses": 0.613, "unscreened_plasma_energy_eV": 2.44}, "undoped_in_a_uniform_background": {"gap_change_eV": -0.182, "fermi_level_above_the_conduction_edge_eV": 1.512, "absorption_edge's_rise_eV": 1.344, "optical_mass_in_electron_masses": 0.593, "unscreened_plasma_energy_eV": 2.48}, "undoped_with_rigid_bands": {"fermi_level_above_the_conduction_edge_eV": 1.484, "absorption_edge's_rise_eV": 1.498, "optical_mass_in_electron_masses": 0.599, "optical_mass_by_axis": {"along a": 0.585, "along b": 0.621, "along c": 0.593}, "unscreened_plasma_energy_eV": 2.47, "states_at_the_fermi_level_per_eV_cm3": 3.4e+21}}, "band_at_the_fermi_surface": {"slope_over_the_undoped_band's": 0.98, "with_only_the_seven_nearest_put_down_to_the_array": 0.98, "with_the_array's_own_slowing": 0.93, "weight_kept_percent": 90, "on_the_dopant_percent": 3.5, "mostly_in_its_shell": "d", "on_the_replaced_atom_when_undoped_percent": 0.4}, "scattering_potential_for_electrons_eV_ang3": 57.0, "dopant's_own_levels": [{"shell": "d", "lies": "in the conduction band", "mean_eV": 5.47, "range_eV": [5.39, 5.64], "filled_percent": 0, "on_the_dopant_percent": 73}, {"shell": "d", "lies": "in the conduction band", "mean_eV": 6.56, "range_eV": [6.26, 6.87], "filled_percent": 0, "on_the_dopant_percent": 46}], "energies_looked_at_eV": [-1.2, 7.1]}, "LAK, a meta-GGA made for gaps and bonding": {"k_mesh": "3×3×3, through Γ", "spin": "It was run without spin.", "outcome": "Each dopant gives 2 free electrons to the host's conduction band, or 2.6×10²¹ cm⁻³.", "undoped_gap_eV": 2.852, "gap_change_eV": -0.025, "conduction_edge": {"shift_eV": -0.101, "weight_kept_percent": 98, "on_the_dopant_percent": 1.6}, "valence_edge": {"shift_eV": -0.076, "weight_kept_percent": 89, "on_the_dopant_percent": 0.1}, "free_electrons": {"with_the_dopant": {"fermi_level_above_the_conduction_edge_eV": 1.508, "fermi_level_above_the_valence_edge_eV": 4.335, "absorption_edge's_rise_eV": 1.496, "optical_mass_in_electron_masses": 0.613, "unscreened_plasma_energy_eV": 2.44}, "undoped_in_a_uniform_background": {"gap_change_eV": -0.028, "fermi_level_above_the_conduction_edge_eV": 1.56, "absorption_edge's_rise_eV": 1.545, "optical_mass_in_electron_masses": 0.595, "unscreened_plasma_energy_eV": 2.48}, "undoped_with_rigid_bands": {"fermi_level_above_the_conduction_edge_eV": 1.553, "absorption_edge's_rise_eV": 1.566, "optical_mass_in_electron_masses": 0.596, "optical_mass_by_axis": {"along a": 0.587, "along b": 0.606, "along c": 0.595}, "unscreened_plasma_energy_eV": 2.47, "states_at_the_fermi_level_per_eV_cm3": 3.4e+21}}, "band_at_the_fermi_surface": {"slope_over_the_undoped_band's": 0.97, "with_only_the_seven_nearest_put_down_to_the_array": 0.97, "with_the_array's_own_slowing": 0.94, "weight_kept_percent": 93, "on_the_dopant_percent": 2.6, "mostly_in_its_shell": "s", "on_the_replaced_atom_when_undoped_percent": 0.6}, "scattering_potential_for_electrons_eV_ang3": 44.0, "dopant's_own_levels": [{"shell": "d", "lies": "in the conduction band", "mean_eV": 4.98, "range_eV": [4.87, 5.1], "filled_percent": 0, "on_the_dopant_percent": 74}, {"shell": "d", "lies": "in the conduction band", "mean_eV": 5.94, "range_eV": [5.61, 6.63], "filled_percent": 0, "on_the_dopant_percent": 43}], "energies_looked_at_eV": [-1.2, 6.3]}, "agreement": "The methods agree on the number of free carriers. At the undoped lattice the gap narrows in HSE06, r²SCAN, TASK and LAK. Against the rigid bands', the optical mass changes by no more than 8% in HSE06, r²SCAN, TASK and LAK."}, "repeat_in_a_second_code": {"method": "This case was drawn to be run in PBEsol in both VASP and Quantum ESPRESSO 7.5 (PseudoDojo's norm-conserving potentials, at 90 Ry), on the same structure and k-points. That tests the programs and potentials, and not the functional or our unfolding, since both take VASP's weights. Nor are these strains predictions, as the atoms aren't at rest in PBEsol.", "gap_change_eV": {"VASP": -0.04, "Quantum ESPRESSO": -0.039, "difference_percent": 3}, "conduction_band's_slope_over_the_undoped_one's": {"VASP": 0.977, "Quantum ESPRESSO": 0.978, "difference_percent": 0}, "scattering_potential_for_electrons_eV_ang3": {"VASP": 38, "Quantum ESPRESSO": 37, "difference_percent": -3}, "linear_strain_over_the_dopants'_density_ang3": {"VASP": 4.9, "Quantum ESPRESSO": 4.84, "difference_percent": -1}}, "run_times": ["PBEsol bands of the doped cell in Quantum ESPRESSO (64 atoms): 728 s on 32 vCPUs (Intel Xeon).", "PBEsol bands of the undoped cell in Quantum ESPRESSO (64 atoms): 853 s on 32 vCPUs (AMD EPYC)."]}